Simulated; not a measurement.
{"formula": "CrHf3Se6", "space_group": "R-3", "property": "electric field gradients and quadrupole couplings", "method": {"name": "r²SCAN", "program": "dft", "known_error": "In our tests on 74 crystals, none a known magnet or with a U, 83 quadrupole couplings lay typically 10% from the measured ones, but small ones can be far off, and in four salts with nearly degenerate d orbitals Fe's Mössbauer splittings were mostly 1.6 to 3 times too large."}, "notes": ["The gradients are for atoms at rest. Vzz is the tensor's principal value of largest size. A coupling is the size of eQVzz/h, for the isotope's tabulated quadrupole moment Q (Stone, IAEA, INDC(NDS)-0833, 2021). A site's number counts its element's sites in the structure's order.", "Spin–orbit coupling is left out, which can move the gradients at and beside Hf. In our tests it moved some heavy elements' by next to nothing, and Bi's in Bi₂Se₃ by over half.", "The gradients are those of the magnetic state, whose order, uneven filling of the orbitals or slight distortion can give a site a gradient or an asymmetry that the structure's symmetry forbids. Where it makes a site's atoms differ, the largest is given. An NQR line leaves out the hyperfine field of that order, which would split it.", "The remaining notes are on the crystal's structure and ground state.", "Without a U, r²SCAN can turn an insulating sulfide or selenide with moments into a metal, as r²SCAN did GaV₄S₈ in our tests, though most such metals had no gap in HSE06 either.", "r²SCAN can give a metal moments that are too large, or that the real one lacks, and can choose the wrong order.", "r²SCAN puts the magnetic metals Cr, Fe and Co too low in energy beside many of their compounds, so this crystal's energy above the hull may be too high."], "caution": "Some of these results are doubtful; see the notes after them.", "values": {"sites": {"Cr": {"Vzz_1e21_V_per_m2": -0.26, "asymmetry": 0.0, "Vzz_axis": "along c", "isotope": "53Cr", "quadrupole_coupling_size_MHz": 0.939, "highest_NQR_line_MHz": 0.469}, "Hf1": {"Vzz_1e21_V_per_m2": -6.47, "asymmetry": 0.0, "isotope": "177Hf", "quadrupole_coupling_size_MHz": 527, "highest_NQR_line_MHz": 113}, "Hf2": {"Vzz_1e21_V_per_m2": -8.84, "asymmetry": 0.0, "isotope": "177Hf", "quadrupole_coupling_size_MHz": 720, "highest_NQR_line_MHz": 154}, "Se": {"Vzz_1e21_V_per_m2": 5.03, "asymmetry": 0.71}}}, "structure": {"cell": {"a": 6.457, "c": 19.231}, "sites": [["Cr", "3a", 0, 0, 0], ["Hf", "3b", 0, 0, 0.5], ["Hf", "6c", 0, 0, 0.1691], ["Se", "18f", 0.0015, 0.3331, 0.5835]], "relaxed_in": "r²SCAN", "starting_structure": "a calculated one from the Alexandria database"}, "ground_state": {"method": "r²SCAN", "program": "dft", "energy_above_hull_meV_per_atom": 43, "magnetic_order": "antiferromagnetic"}, "notes_on_the_results": {"notes": ["By Löwdin's projections, Cr's d orbitals hold 4.88 electrons, and dxy + dx²−y² − (dxz + dyz)/2 − dz² is +0.02, with z along the axis of Vzz. These counts move charge from anions to cations, so they compare only between sites with like neighbours, and to about 0.03 electron. A positive imbalance makes Vzz more positive, but uneven p orbitals, which aren't counted, often outweigh it.", "At Hf1, Hf2 and Se, a coarser mesh of k-points may change the gradient by up to a quarter, or by 0.04 × 10²¹ V/m² where it is small."]}, "run_times": {"this_property": ["r²SCAN single point with electric field gradients, 2 runs (20 atoms, spin-polarised): 60 s (242 k-points) and 83 s (400 k-points) on 16 vCPUs (AMD EPYC).", "r²SCAN single point (20 atoms, 242 k-points, spin-polarised): 87 s on 16 vCPUs (AMD EPYC).", "Together these used 61 vCPU-minutes."]}}